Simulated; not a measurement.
{"formula": "LiPd2Tl", "space_group": "I4/mmm", "property": "surface energy and work function", "of": {"face": "(0 0 1)", "termination": "half a plane of LiTl, with 2 Pd at 1.87 Å beneath it as cut"}, "method": {"name": "r²SCAN on a slab", "program": "dft", "known_error": "In our r²SCAN tests, work functions were 0.2 eV too low on average and up to 0.7 (37 faces of 16 crystals), and five elements' mean surface energies within 21% of measurement; compounds' are untested."}, "notes": ["The surface stress is rough: in our test on one face of a metal, it went from 0.8 to 1.9 N/m with the mesh and the thickness.", "The cut leaves half of one plane on each side, and a face that ends in a whole plane can have very different values.", "The cut breaks 23.2 Li–Pd (2.80 Å), 23.2 Pd–Tl (2.80 Å) and 11.6 Li–Tl (2.94 Å) bonds per nm², for the two new faces together.", "The slab is bare and stoichiometric. A learned potential (PET-OMat) chose its cut and starting positions, from which r²SCAN relaxed it. A reconstruction may have been missed, and no other thickness was tried.", "The values leave out spin–orbit coupling."], "caution": "The crystal's structure or ground state is in some doubt; see the notes after the results.", "values": {"surface_energy_J_per_m2": 1.16, "work_function_eV": 3.59, "tensile_surface_stress_averaged_over_directions_N_per_m": 0.9, "outer_atoms_move_out_from_slab_middle_A": {"Li": -0.21, "Tl": -0.23}}, "structure": {"cell": {"a": 4.153, "c": 7.486}, "sites": [["Li", "2a", 0, 0, 0], ["Pd", "4d", 0, 0.5, 0.25], ["Tl", "2b", 0, 0, 0.5]], "relaxed_in": "r²SCAN", "starting_structure": "a calculated one from the Materials Project", "slab": {"atoms": 32, "thickness_A": 15.0, "surface_cell": {"a": 5.87, "b": 5.87, "gamma": 90.0}}}, "ground_state": {"method": "r²SCAN", "program": "dft", "energy_above_hull_meV_per_atom": 0, "magnetic_order": "none"}, "notes_on_the_results": {"notes": ["The remaining notes are on the crystal's structure and ground state.", "Learned potentials relaxed some other structures of this formula and put them higher, and DFT didn't calculate them, so one may still be lower."]}, "run_times": {"this_property": ["The learned potential PET-OMat, first guess at the structure, which DFT may not use (4 atoms): 13 s on 4 vCPUs (AMD EPYC).", "The learned potential PET-OMat, screening and relaxations of candidate slabs, 3 runs (at most 112 atoms): from 30 s (1 face) to 1.8 min (13 faces) on 16 vCPUs (Intel Xeon), summing to 2.9 min.", "r²SCAN relaxation in a fixed cell, 4 runs (cell with vacuum): from 21 s (16 atoms, 81 k-points, 4 steps) to 40 s (32 atoms, 45 k-points, 4 steps) on 16 vCPUs (AMD EPYC), summing to 2.2 min.", "r²SCAN single point, 5 runs: from 18 s (8 atoms, 1,800 k-points) to 48 s (32 atoms, 98 k-points, cell with vacuum) on 16 vCPUs (AMD EPYC), summing to 2.7 min.", "r²SCAN single point, 3 runs: from 27 s (4 atoms, 3,528 k-points) to 46 s (8 atoms, 1,764 k-points) on 4 vCPUs (AMD EPYC), summing to 1.9 min.", "Together these used 2.2 vCPU-hours.", "These runs were for 4 cuts of its faces together."]}}